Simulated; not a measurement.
{"formula": "Tl2PbOsO6", "space_group": "R-3", "property": "Bader charges", "method": {"name": "r²SCAN, with Bader's analysis of the density", "program": "our DFT code", "known_error": "In our tests on over 100 crystals, our DFT code's and VASP's mean charges of an element differed by 0.01 e in the median, and by about 0.3 e at most, in perchlorates, where our DFT code's match a calculation with all the electrons."}, "notes": ["A Bader charge is not an oxidation state: in a salt it's usually smaller, and in an alloy it also counts how the atoms share the space.", "Our own script averages the atoms' charges, and gives any maximum of the density on a bond between two like atoms of a non-metal or metalloid to those atoms.", "The values leave out spin–orbit coupling.", "The remaining notes are on the crystal's structure and ground state.", "The ground state's two gaps alone don't show whether spin–orbit coupling has inverted the bands.", "With spin–orbit coupling a gap in r²SCAN is usually too narrow, unless the bands are inverted, so it needn't be nearer the real one than the gap without."], "caution": "The crystal's structure or ground state is in some doubt; see the notes after the results.", "structure": {"cell": {"a": 6.188, "c": 13.946}, "sites": [["Tl", "6c", 0, 0, 0.2524], ["Pb", "3a", 0, 0, 0], ["Os", "3b", 0, 0, 0.5], ["O", "18f", 0.0657, 0.4535, 0.2445]], "relaxed_in": "r²SCAN", "starting_structure": "a calculated one, made by putting other elements into a structure from the Materials Project or the Crystallography Open Database and relaxing it with the learned potential PET-OMat"}, "values": {"mean_charges_e": {"Tl": 0.91, "Pb": 1.47, "Os": 2.85, "O": -1.02}, "mean_basin_volumes_Å3": {"Tl": 23.5, "Pb": 20.2, "Os": 9.0, "O": 13.0}}, "ground_state": {"method": "r²SCAN", "program": "our DFT code", "energy_above_hull_meV_per_atom": 55, "magnetic_order": "none"}, "notes_on_the_results": {"notes": ["The remaining notes are on the crystal's structure and ground state.", "In r²SCAN, a gap as narrow as this crystal's is often half the real one, or less."]}, "run_times": {"this_property": ["Our DFT code, r²SCAN single point with Bader charges (10 atoms, 7×7×7 k-mesh): 23 s on 4 vCPUs (Intel Xeon)."]}}